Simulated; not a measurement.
{"material": "amorphous SiO₂/largely crystalline HfO₂ with an oxide layer of 50% Ce and 50% Ti", "family": "dipole layers between amorphous silica and largely crystalline hafnia", "design": {"dopant": "Ti", "codopant": "Ce", "share": 50}, "added_cations_1e14_per_cm2": {"Ce": 3.63, "Ti": 3.63}, "method": "Learned potentials made this structure. NEP89 quenched the two films, and PET-MAD relaxed them, and then, with every mass set to 25 u, melted the middle of the stack at 5000 K, held it at 3200 K for 4.5 ps, cooled it to 1400 K in 9 ps and then to 100 K, and relaxed it. r²SCAN at 500 eV (PAW, Γ point, dipole correction) then relaxed it for up to 12 steps, towards 0.12 eV/Å. Atoms tagged 0 stayed where the potentials put them, and those tagged 2 moved as one body. The undoped stacks' and crystalline oxides' values were calculated beforehand in the DFT code, with the same PAW files. A threshold shift is the vacuum step of a blank, which is the same stack with a layer of HfO₂, less this stack's.", "check_against_measurements": "This method missed its check: for six elements, differences between mean shifts were 0.32 V off, where 0.25 was allowed and predicting no change gives 0.44. That supports a large change's direction, and not its size. The other quantities are unchecked. No measured shift was compared for Ce. Measured with Ti alone, in other stacks: about +0.25 V for 1 nm of its oxide (Maeng et al., Applied Physics Letters 96, 082905, 2010).", "limits": "There is no silicon channel, gate metal or fixed charge, and the layer was put at the interface by hand. The potentials have no explicit long-range electrostatics. PET-MAD's energies favour large dipoles more than r²SCAN's do, so it probably exaggerates differences between layers. The slab's free faces can set its gap. The melt's height is fixed by an assumed volume for each oxide, which the added thickness mostly repeats.", "note": "This is one small glass. Its step scatters from glass to glass by 0.6 to 1.2 V, depending on the layer, so only the mean of many is a prediction. A state's shares are as the DFT code divides it among the atoms, and another division would give other shares.", "zero_of_the_shifts": "The blank only adds HfO₂ to HfO₂, which should shift nothing, yet its vacuum step lies 0.26 ± 0.05 V from that of the stack with no layer, for an unknown cause. So the zero of these shifts is unsure by about that much, and those from the blank were mostly more negative than the measured ones.", "threshold_shift_of_all_cells_V": {"mean": -0.348, "standard_error": 0.055, "cells": 124, "mean_from_the_stack_with_no_layer": -0.085}, "r2SCAN": {"vacuum_step_hafnia_less_silica_eV": -0.08, "slab_gap_eV": 0.947, "highest_filled_state_shares": {"O": 0.96, "Si": 0.0, "Hf": 0.04, "Ti": 0.0, "Ce": 0.0}, "lowest_empty_state_shares": {"O": 0.04, "Si": 0.0, "Hf": 0.0, "Ti": 0.0, "Ce": 0.95}, "threshold_shift_V": -1.469, "largest_force_left_eV_per_angstrom": 0.102, "dopants": {"Ce": {"effective_coordination_number": 5.23, "oxygen_bond_angstrom": 2.235, "share_of_its_oxygens_on_Si": 0.48, "share_of_its_oxygens_on_Hf": 0.48}, "Ti": {"effective_coordination_number": 3.96, "oxygen_bond_angstrom": 1.848, "share_of_its_oxygens_on_Si": 0.29, "share_of_its_oxygens_on_Hf": 0.59}}, "Si_O_Si_bridges": 40, "oxygens_on_one_Si": 16, "O_O_bonds": 0}, "structure_from_the_learned_potentials": {"cell_angstrom": [10.5, 10.5, 29.0], "elements": "O O Si O O O O O O O Si O O O Si Si O O Si Si O O Si Si O O Si O Si Si O Si Si Si Si Si O Si Si O Si O Si O O O O O Si O O O O O O Si O O O O O O O Si O O Si O O O O O Hf O O Hf O O O O O Hf Hf Hf O Hf O O O O Hf O O O Hf O O Hf Hf O O O O O O O Hf O O O Hf Hf Hf O O O O O O O O Hf O O O Hf Hf Hf O Hf O Hf O O Hf O O O O Hf Hf Hf O O Ti Ti Ce O O O Ce O O O O O Ti O O O Ce O O O O O Ce Ti", "tags": "010111010010110100001001011111000111000000000101000011110111110111111000211212212211112222212211112211211212211121122121221121121222211211221221111111111111111111111111", "positions_angstrom": [[8.918, 8.432, 8.294], [2.572, 9.919, 12.414], [9.775, 1.052, 7.06], [7.902, 10.188, 10.025], [9.43, 8.094, 10.755], [5.759, 0.652, 11.28], [4.837, 8.443, 7.892], [1.568, 8.182, 10.716], [6.283, 1.078, 8.508], [0.777, 1.049, 6.473], [5.775, 7.312, 11.116], [5.702, 6.305, 5.464], [0.93, 0.212, 10.684], [4.85, 6.674, 9.916], [7.134, 6.383, 6.336], [1.242, 9.972, 13.453], [3.78, 4.45, 5.209], [2.109, 9.531, 5.348], [1.842, 8.138, 6.189], [5.511, 2.351, 7.862], [10.461, 2.232, 18.596], [2.535, 3.349, 7.162], [4.111, 5.93, 5.859], [8.741, 3.383, 10.329], [6.579, 3.515, 7.639], [0.243, 3.225, 15.323], [0.458, 1.464, 9.793], [3.664, 0.284, 14.848], [0.238, 7.856, 11.597], [8.308, 8.647, 9.775], [4.159, 5.885, 7.483], [8.142, 3.76, 7.361], [2.794, 3.078, 8.731], [7.982, 1.437, 15.128], [3.388, 3.787, 11.743], [1.176, 5.304, 12.989], [8.94, 2.442, 6.761], [2.239, 0.499, 6.046], [9.228, 8.556, 6.703], [8.087, 7.658, 5.934], [5.133, 6.892, 8.326], [8.111, 5.044, 6.336], [3.501, 2.99, 5.898], [4.367, 2.756, 8.931], [4.866, 2.257, 6.388], [8.411, 4.431, 11.495], [2.849, 6.98, 5.54], [5.008, 3.962, 11.599], [3.508, 9.333, 8.221], [3.264, 0.193, 7.327], [6.653, 6.576, 7.878], [2.259, 8.384, 7.758], [7.025, 7.793, 10.229], [2.72, 5.101, 12.516], [10.161, 2.608, 10.6], [2.161, 9.666, 10.828], [0.204, 7.961, 6.246], [2.659, 3.863, 10.219], [7.55, 2.279, 10.474], [5.652, 6.368, 15.43], [5.085, 8.489, 11.98], [8.453, 2.207, 13.75], [8.663, 4.085, 8.872], [6.813, 0.884, 10.074], [3.378, 9.784, 9.778], [6.124, 6.35, 12.42], [7.037, 3.975, 15.96], [1.772, 1.883, 9.007], [0.837, 1.021, 13.578], [9.102, 10.183, 6.451], [2.8, 1.732, 5.115], [9.939, 0.973, 8.68], [10.32, 8.107, 23.458], [1.647, 1.214, 16.562], [8.468, 5.355, 20.236], [6.82, 2.859, 23.46], [1.562, 0.059, 20.091], [1.573, 4.152, 23.832], [3.32, 1.384, 22.071], [3.94, 7.592, 18.889], [10.318, 9.359, 21.874], [3.32, 2.858, 23.458], [4.853, 1.245, 18.439], [10.432, 9.22, 19.832], [3.266, 10.302, 18.003], [10.186, 9.158, 16.324], [8.57, 1.714, 23.885], [3.32, 6.635, 22.073], [6.821, 6.634, 22.072], [8.568, 9.402, 23.832], [8.57, 5.522, 22.36], [8.775, 0.102, 20.151], [10.321, 6.636, 22.069], [1.569, 1.712, 23.883], [10.156, 5.191, 15.909], [3.91, 8.31, 14.329], [10.192, 10.297, 18.042], [2.066, 6.689, 18.329], [3.32, 8.108, 23.46], [5.07, 1.712, 23.884], [9.562, 7.603, 19.175], [8.192, 4.838, 15.156], [10.32, 1.385, 22.072], [1.602, 7.991, 19.902], [5.992, 3.596, 14.734], [5.071, 6.962, 23.884], [4.951, 6.405, 17.34], [6.819, 9.358, 21.876], [10.319, 4.109, 21.878], [2.753, 2.303, 19.019], [8.353, 6.963, 17.862], [8.549, 1.181, 18.523], [6.821, 8.107, 23.459], [5.165, 8.854, 16.749], [1.719, 5.197, 20.076], [5.066, 4.153, 23.833], [8.567, 4.154, 23.834], [9.676, 7.195, 16.169], [6.82, 1.385, 22.073], [4.809, 0.1, 20.145], [8.572, 6.962, 23.885], [5.07, 0.272, 22.36], [6.242, 4.482, 17.296], [8.068, 2.898, 19.346], [3.32, 4.108, 21.875], [3.508, 4.046, 19.767], [6.744, 4.488, 19.472], [1.569, 0.272, 22.357], [5.06, 5.274, 20.297], [5.07, 5.522, 22.36], [5.069, 9.402, 23.833], [8.569, 0.273, 22.36], [6.82, 4.107, 21.877], [5.28, 2.919, 19.432], [3.312, 9.226, 19.79], [1.568, 9.403, 23.831], [6.675, 0.554, 17.771], [6.566, 6.608, 18.581], [3.32, 9.357, 21.875], [10.32, 2.858, 23.46], [3.08, 9.027, 16.152], [1.569, 5.522, 22.36], [1.569, 6.962, 23.885], [7.857, 2.547, 16.347], [10.325, 2.539, 13.766], [5.436, 7.422, 14.008], [4.948, 10.372, 13.134], [6.523, 8.822, 14.387], [3.24, 2.544, 12.822], [1.31, 9.363, 14.961], [6.736, 4.109, 12.774], [8.861, 5.026, 17.665], [0.36, 6.35, 12.068], [0.166, 8.961, 12.794], [0.421, 3.87, 12.757], [3.161, 7.055, 16.528], [1.501, 1.166, 18.324], [1.338, 8.474, 17.315], [0.828, 5.272, 17.56], [8.034, 8.822, 16.972], [10.136, 4.263, 19.393], [9.059, 0.321, 15.6], [4.294, 2.21, 16.698], [3.558, 5.112, 18.076], [6.539, 0.72, 14.94], [0.996, 5.739, 14.517], [2.998, 2.319, 15.214], [6.623, 9.672, 16.189]]}, "structure_after_r2SCAN": {"cell_angstrom": [10.5, 10.5, 29.0], "elements": "O O Si O O O O O O O Si O O O Si Si O O Si Si O O Si Si O O Si O Si Si O Si Si Si Si Si O Si Si O Si O Si O O O O O Si O O O O O O Si O O O O O O O Si O O Si O O O O O Hf O O Hf O O O O O Hf Hf Hf O Hf O O O O Hf O O O Hf O O Hf Hf O O O O O O O Hf O O O Hf Hf Hf O O O O O O O O Hf O O O Hf Hf Hf O Hf O Hf O O Hf O O O O Hf Hf Hf O O Ti Ti Ce O O O Ce O O O O O Ti O O O Ce O O O O O Ce Ti", "tags": "010111010010110100001001011111000111000000000101000011110111110111111000211212212211112222212211112211211212211121122121221121121222211211221221111111111111111111111111", "positions_angstrom": [[8.918, 8.432, 8.294], [2.507, 10.071, 12.347], [9.775, 1.052, 7.06], [7.973, 10.244, 10.043], [9.398, 8.029, 10.763], [5.733, 0.685, 11.199], [4.837, 8.443, 7.892], [1.558, 8.123, 10.821], [6.283, 1.078, 8.508], [0.777, 1.049, 6.473], [5.751, 7.399, 11.048], [5.702, 6.305, 5.464], [0.875, 0.07, 10.548], [4.84, 6.675, 9.901], [7.134, 6.383, 6.336], [1.136, 10.244, 13.299], [3.78, 4.45, 5.209], [2.109, 9.531, 5.348], [1.842, 8.138, 6.189], [5.511, 2.351, 7.862], [10.421, 2.425, 18.296], [2.535, 3.349, 7.162], [4.111, 5.93, 5.859], [8.756, 3.367, 10.318], [6.579, 3.515, 7.639], [-0.243, 3.354, 14.859], [0.455, 1.412, 9.803], [3.601, 0.571, 14.644], [0.182, 7.936, 11.683], [8.326, 8.686, 9.775], [4.159, 5.885, 7.483], [8.142, 3.76, 7.361], [2.794, 3.078, 8.731], [7.887, 1.581, 14.829], [3.457, 4.045, 11.558], [1.357, 5.414, 12.964], [8.94, 2.442, 6.761], [2.239, 0.499, 6.046], [9.228, 8.556, 6.703], [8.087, 7.658, 5.934], [5.133, 6.892, 8.326], [8.111, 5.044, 6.336], [3.501, 2.99, 5.898], [4.367, 2.756, 8.931], [4.866, 2.257, 6.388], [8.587, 4.388, 11.54], [2.849, 6.98, 5.54], [5.074, 4.188, 11.391], [3.508, 9.333, 8.221], [3.264, 0.193, 7.327], [6.653, 6.576, 7.878], [2.259, 8.384, 7.758], [6.971, 7.912, 10.14], [2.859, 5.401, 12.323], [10.121, 2.5, 10.668], [2.151, 9.611, 10.807], [0.204, 7.961, 6.246], [2.666, 4.039, 10.08], [7.518, 2.334, 10.43], [5.553, 6.501, 15.255], [4.979, 8.53, 11.877], [8.238, 2.291, 13.401], [8.663, 4.085, 8.872], [6.836, 0.905, 10.058], [3.37, 9.748, 9.775], [6.213, 6.485, 12.335], [6.887, 4.102, 15.732], [1.786, 1.903, 9.096], [0.653, 1.255, 13.23], [9.102, 10.183, 6.451], [2.8, 1.732, 5.115], [9.939, 0.973, 8.68], [10.264, 8.314, 23.125], [1.67, 1.823, 16.244], [8.433, 5.579, 19.874], [6.764, 3.066, 23.128], [1.503, 0.254, 19.782], [1.517, 4.359, 23.499], [3.264, 1.591, 21.738], [3.856, 7.769, 18.614], [10.262, 9.565, 21.542], [3.264, 3.065, 23.125], [4.84, 1.412, 18.2], [10.404, 9.424, 19.503], [3.134, 10.521, 17.673], [10.078, 9.256, 16.057], [8.514, 1.92, 23.552], [3.264, 6.842, 21.74], [6.765, 6.841, 21.739], [8.512, 9.609, 23.5], [8.514, 5.728, 22.027], [8.746, 0.285, 19.812], [10.265, 6.843, 21.736], [1.513, 1.918, 23.55], [10.066, 5.279, 15.637], [3.882, 8.548, 14.149], [10.198, 10.509, 17.687], [1.956, 6.855, 18.046], [3.264, 8.315, 23.127], [5.014, 1.919, 23.551], [9.641, 7.768, 18.759], [7.954, 4.974, 14.817], [10.263, 1.592, 21.739], [1.551, 8.179, 19.627], [5.766, 3.712, 14.554], [5.015, 7.169, 23.552], [4.867, 6.544, 17.173], [6.763, 9.564, 21.543], [10.263, 4.316, 21.545], [2.73, 2.465, 18.754], [8.324, 7.052, 17.596], [8.544, 1.368, 18.204], [6.765, 8.314, 23.126], [5.116, 9.119, 16.528], [1.659, 5.38, 19.768], [5.01, 4.359, 23.5], [8.51, 4.361, 23.502], [9.596, 7.272, 15.787], [6.764, 1.592, 21.74], [4.755, 0.242, 19.831], [8.516, 7.168, 23.552], [5.014, 0.478, 22.027], [6.156, 4.615, 17.085], [8.046, 3.062, 19.063], [3.264, 4.315, 21.542], [3.455, 4.211, 19.471], [6.705, 4.626, 19.237], [1.513, 0.479, 22.024], [4.993, 5.47, 19.942], [5.014, 5.729, 22.027], [5.013, 9.609, 23.5], [8.512, 0.48, 22.026], [6.764, 4.314, 21.544], [5.236, 3.067, 19.206], [3.22, 9.416, 19.493], [1.512, 9.609, 23.498], [6.664, 0.723, 17.524], [6.539, 6.783, 18.306], [3.264, 9.563, 21.542], [10.264, 3.065, 23.128], [3.025, 9.216, 15.939], [1.513, 5.729, 22.027], [1.513, 7.168, 23.552], [7.747, 2.692, 16.049], [10.145, 2.779, 13.233], [5.4, 7.568, 13.857], [4.892, 10.466, 13.068], [6.507, 8.947, 14.199], [3.325, 2.809, 12.643], [1.256, 9.739, 14.83], [6.737, 4.267, 12.687], [8.789, 5.109, 17.308], [0.322, 6.545, 12.427], [0.053, 9.168, 12.74], [0.706, 4.018, 12.471], [3.127, 7.25, 16.289], [1.491, 1.409, 17.942], [1.24, 8.59, 17.021], [0.722, 5.412, 17.284], [8.012, 8.918, 16.748], [10.108, 4.407, 19.124], [8.897, 0.424, 15.339], [4.401, 2.411, 16.485], [3.435, 5.246, 17.761], [6.425, 0.864, 14.713], [1.327, 5.496, 14.563], [3.202, 2.741, 14.956], [6.618, 9.851, 16.01]]}, "run_times": ["melt and quench of 2 cells with the learned potential PET-MAD, 64 runs (168 atoms): 2,435 to 5,540 s each on 4 vCPUs (AMD EPYC, Intel Xeon).", "r²SCAN relaxation, 128 runs (168 atoms): 388 to 6,854 s each on 16 vCPUs (AMD EPYC, Intel Xeon).", "HSE06 single point, 3 runs (168 atoms): 588 to 840 s each on 16 vCPUs (AMD EPYC)."]}